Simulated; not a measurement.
{"property": "migration barrier of a dopant or an impurity", "host": "AlAs", "host_structure": "zinc-blende", "guest": "P", "defect": "interstitial P", "charge": -1, "unpaired_electrons": 0, "choice_of_charge": "A rough first look in r²SCAN tried the charges +3, +1, 0 and −1. This one was taken as the lowest of those over part of the gap. It needn't be the stable one at a given Fermi level.", "definition": "The highest point of the lowest path that was found on which the guest can travel without end in at least one direction, counted from the defect's lowest form (a form is a relaxed local minimum), at a fixed charge and spin. As for diffusion in equilibrium, the path needn't pass through that form, though a guest that starts there has to get out of it first. The guest may take a host atom's site while that atom stays beside it (within 3.3 Å for the lowest form, unless the path has a lower one, and about 4.7 Å on the way, or 0.3 Å more in the larger cell). It leaves out the energy to form the defect, and any trapping at others.", "method": "Plane-wave PAW DFT in our DFT code, on the host's r²SCAN lattice, with the supercell fixed and all atoms free. Forms were relaxed from many starts and joined by climbing-image elastic bands, in r²SCAN at 420 eV, in 64 sites with 2×2×2 k-points. The search then went on from its low forms and hops in 216 sites with one mean-value k-point. In all it took 123 relaxations and 70 bands in r²SCAN. r²SCAN's barrier is from single points on the deciding structures, at 520 eV with 2×2×2 k-points. HSE06's adds to each of those the change from r²SCAN to HSE06 in the 64-site cell, where both relaxed the forms and the bands. HSE06 had no search of its own. The barrier has no spin polarisation. Single points at 420 eV, with the searches' k-points, then tested the lowest form and the highest saddle against r²SCAN's triplet and, if that lay under 2.5 eV above, against a start with opposite spins. Warnings about magnetism can come from those. A charged cell has a uniform background, and no correction, which would nearly cancel in a barrier. There is no zero-point, thermal, spin–orbit or added dispersion term.", "known_errors": "Against measured barriers of interstitials, r²SCAN missed 13 in covalent semiconductors, mostly silicon, by 0.11 eV on average (at worst 0.75 too low); 5 of H, Li and He in TiO₂, SnO₂ and In₂O₃ by 0.42 eV on average (at worst 1.15 too low); and 10 loosely measured ones, most in nitrides, by 0.43 eV on average (at worst 1.15 too low). HSE06 did about as well. None was of a halogen or in HfO₂, ZrO₂ or Al₂O₃, and a measured barrier can include trapping or be along a harder direction. The search can miss a lower form or path. A second one, with other random starts and twice the effort, moved 3 of 97 barriers by over 0.1 eV. VASP, on the same structures, came within 0.02 eV of 18 r²SCAN barriers of closed-shell defects in hosts with a gap, on average, and 0.11 at worst.", "migration_barrier_eV": {"r2SCAN": 1.02, "HSE06": 1.04}, "r2SCAN_barrier_is_for_travel": "in all three dimensions", "directions": {"about": "These are r²SCAN's as relaxed, and those by extent count from form A. Directions and planes are in the conventional cell, and stand for their equivalents, which together may span more dimensions than one path does. All but the lowest had a lighter search, and so are upper bounds.", "r2SCAN_barriers_by_extent_of_travel_eV": {"in all three dimensions": 1.0}}, "path": {"about": "Structures and energies here are r²SCAN's as relaxed, before the final single points, and energies count from form A. A letter stands for all of a form's copies by symmetry, and a hop may be taken either way. Up to five of the lowest forms are listed, with those on the path. Other atoms than those named may lie well off their sites.", "forms": {"A": {"r2SCAN_energy_eV": 0.0, "is": "P between the sites, with a displaced As atom 2.3 Å from it. Nearest to the guest are 3 Al at 2.25 to 2.42 Å and 1 As at 2.31 Å."}, "B": {"r2SCAN_energy_eV": 0.2, "is": "P on a site of As, with a displaced As atom 3.0 Å from it. Nearest to the guest are 4 Al at 2.33 to 2.42 Å."}, "C": {"r2SCAN_energy_eV": 0.73, "is": "P between the sites. Nearest to the guest are 1 Al at 2.25 Å, 1 As at 2.28 Å and 3 Al at 2.58 to 2.74 Å."}, "D": {"r2SCAN_energy_eV": 1.28, "is": "P between the sites. Nearest to the guest are 1 Al at 2.30 Å and 2 As at 2.33 to 2.35 Å."}}, "hops": [{"hop": 1, "between": ["A", "A"], "largest_moves": "P by 1.8 Å, As by 1.1 Å and As by 1.1 Å", "r2SCAN_energies_along_it_eV": [0.0, 0.13, 0.4, 0.62, 1.0, 0.4, 0.0], "is_the_highest": true}, {"hop": 2, "between": ["A", "A"], "largest_moves": "As by 1.7 Å and P by 0.6 Å", "r2SCAN_energies_along_it_eV": [0.04, 0.29, 0.7, 0.47, 0.11, 0.0]}, {"hop": 3, "between": ["A", "A"], "largest_moves": "P by 1.6 Å", "r2SCAN_energies_along_it_eV": [0.0, 0.28, 0.67, 0.45, 0.16, 0.05]}], "a_sequence_of_hops_that_repeats": [1, 2, 3], "at_the_highest_saddle": "Nearest to the guest are 1 Al at 2.17 Å, 2 As at 2.55 Å and 2 Al at 2.69 Å."}, "r2SCAN_as_relaxed_by_sites_in_the_supercell_eV": {"64": 1.02, "216": 1.0, "64, for the larger cell's form and saddle": 1.02}, "structures": {"about": "The cells are the host's r²SCAN ones. The atoms are those within 4.5 Å of the guest, in Å from it, as r²SCAN relaxed them. The saddle needn't lie beside the lowest form.", "space_group": "F-43m (216)", "conventional_cell_ang": [[5.678, 0.0, 0.0], [0.0, 5.678, 0.0], [0.0, 0.0, 5.678]], "supercell_ang": [[0.0, 0.0, 17.034], [17.034, 0.0, 0.0], [0.0, 17.034, 0.0]], "lowest_form": ["P 0.00 0.00 0.00", "Al -0.83 0.83 -1.92", "As 1.64 -1.64 -0.04", "Al -0.59 -2.10 1.05", "Al 2.10 0.59 1.05", "As -2.19 2.19 -0.37", "As 0.80 2.09 2.56", "As -2.09 -0.80 2.56", "Al -0.64 3.45 1.08", "Al -3.45 0.64 1.08", "As -2.08 -0.78 -3.26", "As 0.78 2.09 -3.26", "Al -0.65 0.65 3.92", "Al 2.46 -2.45 -2.04", "As -2.00 -3.56 -0.36", "As 3.57 2.01 -0.36", "Al -3.46 -2.18 -1.77", "Al 2.18 3.46 -1.77", "As 3.63 -0.74 2.54", "As 0.74 -3.63 2.55"], "highest_saddle": ["P 0.00 0.00 0.00", "Al 0.08 2.17 0.07", "As -1.79 0.17 -1.80", "As 1.80 0.21 1.80", "Al -0.19 -1.00 2.49", "Al 2.49 -0.99 -0.19", "Al -3.04 -1.15 -0.21", "Al -0.21 -1.15 -3.04", "As 1.25 -2.57 -1.64", "As -1.64 -2.58 1.25", "As -1.60 3.33 1.33", "As 1.34 3.34 -1.61", "Al -0.18 -3.94 -0.19", "As -1.55 0.36 4.04", "As 4.04 0.36 -1.56", "Al -2.99 1.77 2.65", "Al 2.66 1.77 -2.99"]}, "warnings_in_any_run_including_those_set_aside": {"cutoff_below_recommended": "The cutoff of 420 eV is below the recommended 500 eV.", "lost_moment": "An atom or the cell lost its initial magnetic moment.", "neb_end_point": "The last end point has a residual force of 0.0551 eV/Å, so the barrier from this end point is underestimated."}, "run_times": ["a first look at one charge, with several r²SCAN relaxations side by side, in our DFT code (65 atoms): 749 s on 16 vCPUs (AMD EPYC).", "a stretch of the search, which is many r²SCAN relaxations and elastic bands, in our DFT code, 5 runs (65 to 217 atoms): 6,323 to 6,708 s each on 16 vCPUs (AMD EPYC).", "r²SCAN single point, in our DFT code, 2 runs (65 atoms): 57 to 58 s each on 16 vCPUs (AMD EPYC).", "r²SCAN single point, at the higher cutoff and on the finer mesh, in our DFT code, 2 runs (217 atoms): 280 to 298 s each on 16 vCPUs (AMD EPYC).", "relaxations in r²SCAN and then in HSE06, in our DFT code (65 atoms): 235 s on 16 vCPUs (AMD EPYC).", "elastic bands in r²SCAN and then in HSE06, with their ends' relaxations, in our DFT code (65 atoms): 1,043 s on 16 vCPUs (AMD EPYC).", "HSE06 single point, in our DFT code (65 atoms): 166 s on 16 vCPUs (AMD EPYC).", "r²SCAN single points that test a closed shell against spin-polarised states, in our DFT code (217 atoms): 861 s on 16 vCPUs (AMD EPYC).", "r²SCAN and HSE06 single points that test a closed shell against spin-polarised states, in our DFT code, 2 runs (65 atoms): 899 to 1,104 s each on 16 vCPUs (AMD EPYC)."]}